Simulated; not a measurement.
{"formula": "Mg2Ga2SeS4", "space_group": "P-3m1", "property": "point defect", "of": {"defect": "N on S's site", "site": ["S", "2d", "1/3", "2/3", 0.3971]}, "method": {"name": "r²SCAN+rVV10 supercell at one k-point, searched from several starting structures in PBEsol, corrected for its size, and set against HSE06's band edges", "program": "VASP 6.6.1, with our DFT code for the band edges and the permittivity, and pydefect 0.10.1 for the correction", "known_error": "Twenty-four acceptors' levels were 0.26 eV from measured ones on average, and mostly too deep; formation energies were 0.5 eV off for Schottky and Frenkel pairs, nearly all in halides, and a like calculation of neutral oxygen vacancies was 0.8 eV off."}, "notes": ["Charges from +1 to −1 were calculated, in a supercell of 63 atoms whose images lie 9.9 Å apart. There, at one mean-value k-point, away from Γ, VASP relaxed eleven defect structures with PBEsol, and then, with r²SCAN+rVV10, the best at each charge that the defect held. A relaxation stops, often at its first step in the second functional, once it is predicted to gain under 4 meV more in the first or 8 meV in the second, and that gain is counted. One that runs out of steps may have up to 50 meV left. The size correction (after Kumagai and Oba) uses a static permittivity of 7.3 to 10.8 by axis. Of two sites it is on the one that is lowest at a charge of −1, by 0.07 eV in PBEsol. Its other charges were started only there, and on another site its levels may differ.", "N₂ is taken as no richer than at 1000 K and 1 bar, and all else is at 0 K.", "Only the nearest neighbours are listed, so longer bonds may be left out."], "caution": "Some of these results are doubtful; see the notes after them.", "structure": {"cell": {"a": 3.734, "c": 15.343}, "sites": [["Mg", "2d", "1/3", "2/3", 0.1056], ["Ga", "2d", "1/3", "2/3", 0.6661], ["Se", "1a", 0, 0, 0], ["S", "2d", "1/3", "2/3", 0.3971], ["S", "2d", "1/3", "2/3", 0.8084]], "relaxed_in": "r²SCAN+rVV10", "starting_structure": "a calculated one, made by putting other elements into a structure from the Materials Project or the Crystallography Open Database and relaxing it with the learned potential PET-OMat"}, "values": {"host_band_gap_eV": 1.34, "stable_charges": [0, -1], "transition_levels": [{"charges": "0/-1", "above_valence_band_eV": 0.16, "below_conduction_band_eV": 1.18, "kind": "shallow acceptor"}], "formation_energy_with_fermi_level_at_valence_band_top_eV": {"0": 2.05, "-1": 2.21}, "formation_energy_with_fermi_level_in_mid_gap_eV": 1.54, "growth_for_these_energies": {"favours_the_defect": "most", "chemical_potentials_from_elements_at_0_K_eV": {"N": -1.03, "S": -1.13}, "in_equilibrium_with": ["the phases into which the crystal would decompose, in its place", "N₂ gas at 1000 K and 1 bar", "solid MgS from the Materials Project", "solid MgGa₂S₄ from the Materials Project", "solid GaS from the Materials Project"]}}, "ground_state": {"method": "r²SCAN+rVV10", "program": "our DFT code", "energy_above_hull_meV_per_atom": 42, "magnetic_order": "none"}, "notes_on_the_results": {"notes": ["Aligned by the mean electrostatic potential, HSE06's valence-band top lies 0.27 eV below r²SCAN+rVV10's, and its conduction-band bottom 0.19 eV above r²SCAN+rVV10's, whose gap is 0.88 eV with the supercell's settings. Unless it is said below, a deep level stays put while those edges move, so its depth changes by that edge's shift.", "The level (0/−1) is shallow: no deeper state of its hole was found by a search that began in PBEsol, and a hydrogen-like model with a calculated band mass of 1.1 free-electron masses binds it by roughly 0.16 eV.", "At a charge of −1, it has 3 Ga at 1.93 Å, where S had 3 Ga at 2.36 Å, and lies 0.4 Å off the site.", "These energies put the crystal 42 meV per atom above its competing phases of other formulas, so it is taken as level with them, which narrows the chemical potentials' range or fixes them.", "With the Fermi level at the valence-band top, the formation energy is 4.99 eV at a charge of +1. By these runs that charge is never stable, and in a larger cell the defect may not keep it.", "The remaining notes are on the crystal's structure and ground state.", "At its size, the gap in r²SCAN+rVV10 is typically 20 to 40% too narrow, by our tests, and can be under half the real one."]}, "run_times": {"this_property": ["Our DFT code, r²SCAN single point (9 atoms, 72 k-points): 4 s on 4 vCPUs (Intel Xeon 6975P-C).", "Our DFT code, r²SCAN single point (9 atoms, 300 k-points): 3 s on 16 vCPUs (AMD EPYC).", "Our DFT code, r²SCAN single point with band energies, 3 runs (9 atoms, 144 k-points): from 10 s (bands at 4 k-points) to 38 s (bands at 95 k-points) on 4 vCPUs, summing to 61 s.", "Our DFT code, HSE06 single point (9 atoms, 98 k-points): 23 s on 16 vCPUs (Intel Xeon).", "Our DFT code, r²SCAN DFPT Γ-point phonons, permittivity and Born charges with their ground state (9 atoms, 144 k-points, 432-point k-mesh for the density and further k-points of its own for the field's response): 3.1 min on 4 vCPUs (Intel Xeon 6975P-C).", "pydefect, finite-size charge corrections, 10 runs: 2 to 3 s each on 4 vCPUs, summing to 22 s.", "Its runs, timed or not, include those on the perfect crystal, and any on an element, but not those behind its hull of competing phases."]}}